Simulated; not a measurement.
{"formula": "ScRhInAl4", "space_group": "P4/mmm", "property": "optical response and colour of a metal", "method": {"name": "r²SCAN", "program": "dft", "known_error": "In our tests on 21 metals, its reflectance near 633 nm missed the measured one by 4 percentage points in the median, but by 19 to 28 in copper, TiN and AuAl₂, and in an earlier test by 38 in VN."}, "notes": ["The spectrum is that of independent particles, without local fields or spin–orbit coupling. The free electrons' damping isn't calculated, but taken as 0.1 eV. The transitions between bands are smeared by 0.1 eV, and their lifetimes, which would smooth peaks and dips, are left out.", "A reflectance is a flat surface's at normal incidence, and the colour is that of its mirror reflection in daylight. They and ε are means over polarisations. The film is free-standing and has that mean ε, and the sunlight is AM1.5G. The sphere is far smaller than the wavelength, and a value for a range is a mean over photon energy. The dip is the lowest clear local minimum from 390 to 750 nm, and its place is only rough.", "The lowest plasmon is taken as the first energy at which ε₁ rises through zero with an ε₂ under 2, or under 5 if that zero is sharp. The strongest peak of energy loss can lie far higher. Over 8 eV ε₁ often grazes zero, so the plasmon can be many eV wide, and another zero could have counted. Its energy hasn't been tested against measurement."], "values": {"unscreened_plasma_energy_of_free_electrons_eV": 4.69, "least_unscreened_plasma_energy_over_polarisations_eV": 3.65, "polarisation_of_plasmon_and_onset": "across c", "lowest_plasmon_eV": 15.14, "interband_onset_eV": null, "reflectance_percent": {"450 nm": 46, "550 nm": 52, "633 nm": 49, "650 nm": 50}, "permittivity_at_633_nm": {"ε1": 5.5, "ε2": 19}, "dip_in_reflectance": {"wavelength_nm": 440, "reflectance_percent": 45}, "interband_ε2": {"0.5 eV": 25, "0.75 eV": 20, "1 eV": 17, "1.25 eV": 17, "1.5 eV": 18, "2 eV": 19, "3 eV": 15, "5 eV": 9.9}, "colour_CIELAB": {"L*": 77, "a*": -4, "b*": 4, "C*": 5}, "sunlight_absorbed_by_an_opaque_piece_percent": 46, "daylight_through_a_10_nm_film_percent": 22, "width_of_hyperbolic_range_eV": 0.0, "absorption_of_a_small_sphere_in_water_um2_per_um3": {"400 to 700 nm": 14, "700 to 1350 nm": 6.4}, "mean_interband_ε2_from_800_to_2500_nm": 19}, "structure": {"cell": {"a": 4.271, "c": 6.812}, "sites": [["Sc", "1a", 0, 0, 0], ["Rh", "1b", 0, 0, 0.5], ["In", "1c", 0.5, 0.5, 0], ["Al", "4i", 0, 0.5, 0.3042]], "relaxed_in": "r²SCAN", "starting_structure": "a calculated one from the Open Quantum Materials Database"}, "ground_state": {"method": "r²SCAN", "program": "dft", "energy_above_hull_meV_per_atom": 30, "magnetic_order": "none"}, "notes_on_the_results": {"notes": ["The free electrons' plasma energy is 4.69 eV (5.1 across c and 3.7 along c). The plasmon is given for light polarised across c, where the crystal conducts best. That polarisation's ε₁ first rises through zero at 1.20 eV, but with an ε₂ of 17 that is too damped to count as a plasmon. The lowest zero that is sharp, or has little loss, is the plasmon at 15.14 eV.", "Up to 8 eV, the mean ε₂ of the transitions between bands has local peaks of 20 at 2.2 eV and 16 at 4.2 eV. For light polarised across c, the ε₂ of the transitions between bands is already over 1 at 0.3 eV, the lowest energy that is looked at, so no onset is given. A clear window, in which it stays under 1 just above the plasmon, is looked for only where the plasmon lies under 5 eV.", "The absorption of a small sphere of it in water has no strong, clear peak between 0.5 and 5 eV, but rises to 53 μm² per μm³ by 5 eV. The sphere's plasmon needs ε₁ near −3.5 and a small ε₂.", "From 3.17 eV to 4.22 eV, ε₁ is negative for one polarisation and positive for another, and that is the widest of several such stretches. But to count as hyperbolic it has to be larger in size than ε₂ in both, and no such range is 0.05 eV wide. Within that stretch it comes nearest at 3.96 eV, where ε is 4.7 + 14i across c and −3.5 + 12i along c."]}, "run_times": {"this_property": ["r²SCAN single point with independent-particle optics (7 atoms, 490 k-points, 245-point k-mesh for the optics, 75 bands, k·p interpolation between the k-points): 56 s on 4 vCPUs (Intel Xeon)."]}}